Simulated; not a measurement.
{"formula": "Rb2S", "space_group": "Fm-3m", "property": "lattice thermal conductivity", "of": {"temperature_K": 600}, "method": {"name": "the phonons' Boltzmann equation with three-phonon, four-phonon and isotope scattering, and wave-like tunnelling between branches, on forces from r²SCAN+rVV10", "program": "The DFT code, phono3py 4.13 and FourPhonon 1.3, with our own scripts for the force constants", "known_error": "In our tests near 300 K, some in PBEsol, crystals that were too anharmonic for this method or had imaginary modes came out at 0.3 to 4 times the measured value."}, "notes": ["Wavevectors q are in the reciprocal axes of the conventional cell.", "The remaining notes are on the crystal's structure and ground state.", "The gap in r²SCAN+rVV10 is typically 20 to 30% too narrow, by our tests."], "caution": "Some of these results are doubtful; see the notes after them.", "structure": {"cell": {"a": 7.707}, "sites": [["Rb", "8c", 0.25, 0.25, 0.25], ["S", "4a", 0, 0, 0]], "relaxed_in": "r²SCAN+rVV10", "starting_structure": "a measured one from the Crystallography Open Database"}, "values": {"conductivity_W_per_m_K": null}, "ground_state": {"method": "r²SCAN+rVV10", "program": "dft", "energy_above_hull_meV_per_atom": 0, "magnetic_order": "none"}, "notes_on_the_results": {"notes": ["The conductivity isn't settled, since in displacements as large as thermal motion's at 600 K the cubic forces are 40.4% of the harmonic ones, and we trust force constants of the lattice at rest only up to 30%. Its phonons' widths are on average 8.0% of their frequencies. The fitted force constants give no imaginary phonon.", "The solution itself came to 1.45 W/(m K), as a mean over directions. That and the figures below may be far off, and count as no values. In our tests, crystals that were too anharmonic mostly came out at 0.4 to 0.9 times their measured conductivities, but CuI at 4 times. The force constants were fitted to the forces in 70 randomly displaced supercells, with Born charges found by perturbation theory with r²SCAN.", "The heat capacity is 1.08 MJ/(m³ K). In displacements as large as classical thermal motion's, the cubic forces are 40% of the harmonic ones. The strongest bonds set that figure, which says little of a loosely held atom. Over all the modes, most of which carry little heat, the phonons' widths are on average 8.0% of their frequencies, and would be 5.0% without four-phonon scattering. Four-phonon collisions make 29% of the scattering of those that carry the heat.", "Half of the heat is carried by phonons below 38 cm⁻¹, and nine tenths below 72, in a spectrum that reaches 211 and whose widest gap runs from 105 to 150. Half is carried by free paths of over 11 nm, in modes that hold 3.1% of the heat capacity. Half is carried by phonons that are faster than 1.6 km/s, and half by those that live longer than 5.6 ps. These medians follow whichever modes still carry the heat, so more scattering can raise them.", "By frequency, in steps of 10 cm⁻¹ from zero, the shares of the heat are 8, 18, 12, 13, 17, 15, 5, 5 and 3%, with 3% above 90. By branch, counted from the lowest at each wavevector, the first 6 carry 25, 39, 26, 4, 3 and 2%, and the other 3 together 2%.", "These are the 8 modes with the largest shares of the heat on this mesh of 4,913 wavevectors, each with its number of equivalent wavevectors, its frequency, speed and lifetime, and their joint share: branch 1 at q = (1/17, 1/17, 1/17), ×8, 7 cm⁻¹, 1.7 km/s, 140 ps, 3.2%; branch 2 at q = (1/17, 1/17, 1/17), ×8, 7 cm⁻¹, 1.7 km/s, 140 ps, 3.2%; branch 3 at q = (1/17, 1/17, 1/17), ×8, 13 cm⁻¹, 3.0 km/s, 42 ps, 3.1%; branch 2 at q = (2/17, 2/17, 0), ×12, 13 cm⁻¹, 1.7 km/s, 90 ps, 2.5%; branch 3 at q = (2/17, 0, 0), ×6, 16 cm⁻¹, 3.2 km/s, 42 ps, 2.4%; branch 2 at q = (3/17, 3/17, 1/17), ×24, 19 cm⁻¹, 1.7 km/s, 46 ps, 1.9%; branch 3 at q = (3/17, 1/17, 1/17), ×24, 26 cm⁻¹, 3.1 km/s, 12 ps, 1.9%; branch 2 at q = (3/17, 1/17, 1/17), ×24, 14 cm⁻¹, 1.7 km/s, 29 ps, 1.5%. The modes nearest Γ also stand for the longer waves that the mesh misses, so their shares, and those of the lowest frequencies, depend on the mesh. The four-phonon rates are sampled at random, so the lifetime and share of a mode that is scattered mostly that way can be far off.", "It would be 49% higher without four-phonon scattering, the same with one isotope of each element, and 5% lower by relaxation times, which treat every collision as resisting the flow. Tunnelling between modes gives 7% of it, or 0.10 W/(m K), which is left out of the shares of the heat above. Our own correction for the longest sound waves, which phono3py's mesh samples poorly, gives 7% of the conductivity. In grains of 100 nm, whose walls scatter every phonon, it is 1.15 W/(m K), or 79% as much. That includes 0.09 W/(m K) of tunnelling, which was calculated again with the walls' scattering added to the modes' widths. Of the heat in those grains, tunnelling aside, half is carried below 44 cm⁻¹ and nine tenths below 77, and the lowest three branches carry 86%. Tunnelling isn't calculated again for the mean values without four-phonon scattering and with one isotope of each element, but is held at 0.10 W/(m K).", "By the fitted force constants, the lowest optical mode at Γ is 84 cm⁻¹, with 100% of its kinetic energy on Rb; and the lowest mode of the waves that double the cell, at L, is 45 cm⁻¹, moving the atoms mostly across the wavevector, with 83% of its kinetic energy on Rb and 17% on S. A mode can be low because its atoms are heavy, so these shares needn't show which atom is held most loosely.", "At 600 K its phonons are strongly damped. Heat then also shifts their frequencies, which is left out, and can change the value by a third or more.", "A separate calculation of its harmonic spectrum, by frozen waves, found no imaginary mode at its own wavevectors."]}, "run_times": {"this_property": ["Drawing of randomly displaced supercells: 1 s on 4 vCPUs (AMD EPYC).", "r²SCAN+rVV10 single point, 44 runs: from 6 s (21 atoms, 12 k-points) to 18 s (30 atoms, 18 k-points) on 16 vCPUs (AMD EPYC), summing to 6.7 min.", "r²SCAN+rVV10 single point, 30 runs: from 9 s (18 atoms, 2×2×2 k-mesh) to 16 s (27 atoms, 6 k-points) on 4 vCPUs (AMD EPYC), summing to 6.6 min.", "r²SCAN DFPT permittivity and Born charges with their ground state (3 atoms, 5×5×5 k-mesh, further k-points of its own for the field's response): 10 s on 4 vCPUs (AMD EPYC).", "phono3py and FourPhonon, phonon Boltzmann transport with three-phonon scattering and randomly sampled four-phonon processes, after a fit of force constants to given forces (3 atoms, 4,913 three-phonon q-points): 71 s on 16 vCPUs (Intel Xeon).", "Together these used 2.5 vCPU-hours."]}}